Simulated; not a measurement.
{"formula": "Mg4Ag3In", "space_group": "P4/mmm", "property": "optical response and colour of a metal", "method": {"name": "r²SCAN", "program": "dft", "known_error": "In our tests on 21 metals, its reflectance near 633 nm missed the measured one by 4 percentage points in the median, but by 19 to 28 in copper, TiN and AuAl₂, and in an earlier test by 38 in VN."}, "notes": ["The spectrum is that of independent particles, without local fields or spin–orbit coupling. The free electrons' damping isn't calculated, but taken as 0.1 eV. The transitions between bands are smeared by 0.1 eV, and their lifetimes, which would smooth peaks and dips, are left out.", "A reflectance is a flat surface's at normal incidence, and the colour is that of its mirror reflection in daylight. They and ε are means over polarisations. The film is free-standing and has that mean ε, and the sunlight is AM1.5G. The sphere is far smaller than the wavelength, and a value for a range is a mean over photon energy.", "r²SCAN puts the filled d bands of Ag too high, so any transitions from them begin too low, in a true metal by some tenths of an eV.", "The lowest plasmon is taken as the first energy at which ε₁ rises through zero with an ε₂ under 2, or under 5 if that zero is sharp. The strongest peak of energy loss can lie far higher. Over 8 eV ε₁ often grazes zero, so the plasmon can be many eV wide, and another zero could have counted. Its energy hasn't been tested against measurement."], "structure": {"cell": {"a": 4.703, "c": 6.884}, "sites": [["Mg", "4i", 0, 0.5, 0.2361], ["Ag", "1a", 0, 0, 0], ["Ag", "1b", 0, 0, 0.5], ["Ag", "1c", 0.5, 0.5, 0], ["In", "1d", 0.5, 0.5, 0.5]], "relaxed_in": "r²SCAN", "starting_structure": "a calculated one from the Alexandria database"}, "values": {"unscreened_plasma_energy_of_free_electrons_eV": 7.15, "least_unscreened_plasma_energy_over_polarisations_eV": 7.02, "polarisation_of_plasmon_and_onset": "none, as they are those of the mean ε", "lowest_plasmon_eV": 9.85, "interband_onset_eV": null, "reflectance_percent": {"450 nm": 83, "550 nm": 82, "633 nm": 82, "650 nm": 82}, "permittivity_at_633_nm": {"ε1": -29, "ε2": 20}, "interband_ε2": {"0.5 eV": 54, "0.75 eV": 46, "1 eV": 27, "1.25 eV": 39, "1.5 eV": 41, "2 eV": 18, "3 eV": 4.5, "5 eV": 1.8}, "plasmonic_quality_−ε1/ε2_at_633_nm": 1.5, "colour_CIELAB": {"L*": 93, "a*": 1, "b*": -1, "C*": 1}, "sunlight_absorbed_by_an_opaque_piece_percent": 19, "daylight_through_a_10_nm_film_percent": 19, "width_of_hyperbolic_range_eV": 0.0, "absorption_of_a_small_sphere_in_water_um2_per_um3": {"400 to 700 nm": 8.7, "700 to 1350 nm": 2.7}, "mean_interband_ε2_from_800_to_2500_nm": 40}, "ground_state": {"method": "r²SCAN", "program": "dft", "energy_above_hull_meV_per_atom": 10, "magnetic_order": "none"}, "notes_on_the_results": {"notes": ["The free electrons' plasma energy is 7.15 eV (7.2 across c and 7.0 along c). With the transitions between bands, the lowest plasmon lies at 9.85 eV, where the mean ε₁ rises through zero and ε₂, with the free electrons' part, is 1.1.", "Up to 8 eV, the mean ε₂ of the transitions between bands has a local peak of 47 at 1.4 eV. It is already over 1 at 0.3 eV, the lowest energy that is looked at, so no onset is given. A clear window, in which it stays under 1 just above the plasmon, is looked for only where the plasmon lies under 5 eV.", "The absorption of a small sphere of it in water has no strong, clear peak between 0.5 and 5 eV, but rises to 292 μm² per μm³ by 5 eV. The sphere's plasmon needs ε₁ near −3.5 and a small ε₂."]}, "run_times": {"this_property": ["r²SCAN single point with independent-particle optics (8 atoms, 392 k-points, 196-point k-mesh for the optics, 102 bands, k·p interpolation between the k-points): 45 s on 4 vCPUs (AMD EPYC)."]}}